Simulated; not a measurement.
{"formula": "Th2AlH4", "space_group": "I4/mcm", "property": "plasma frequency and Fermi velocity", "method": {"name": "r²SCAN", "program": "The DFT code and BoltzTraP2 26.3.1", "known_error": "In our tests on 28 metals, its plasma frequencies missed the measured ones by 13% in the median and were mostly too high, most of all in the magnets Fe and FeSn, at 1.7 and 2.6 times the measured."}, "notes": ["BoltzTraP2 interpolated the bands from 665 irreducible k-points. The sums over the Fermi surface are at 300 K, without spin–orbit coupling. The plasma frequency is Drude's, unscreened. All electrons are taken to have one mean free path λ, which isn't calculated. Correlations that make electrons heavier are left out."], "structure": {"cell": {"a": 7.645, "c": 6.501}, "sites": [["Th", "8h", 0.1646, 0.6646, 0], ["Al", "4a", 0, 0, 0.25], ["H", "16l", 0.1292, 0.6292, 0.35]], "relaxed_in": "r²SCAN", "starting_structure": "a calculated one from the Materials Project"}, "values": {"plasma_frequency_eV": 3.36, "rms_fermi_velocity_1e5_m_per_s": 5.46, "resistivity_times_mean_free_path_1e-16_ohm_m2": 25.1, "lowest_plasma_frequency_eV": 2.98, "highest_plasma_frequency_eV": 4.01, "resistivity_times_mean_free_path_along_best_axis_1e-16_ohm_m2": 18.5, "resistivity_times_mean_free_path_along_worst_axis_1e-16_ohm_m2": 30.5}, "ground_state": {"method": "r²SCAN", "program": "dft", "energy_above_hull_meV_per_atom": 43, "magnetic_order": "none"}, "notes_on_the_results": {"notes": ["The plasma frequency is 2.98 eV in the ab plane and 4.01 along c, with a root mean square of 3.36. On their own k-mesh, these sums have 0.20 states per eV and atom at the Fermi level.", "The resistivity times λ is 30.5 × 10⁻¹⁶ Ω m² in the ab plane and 18.5 along c, with a harmonic mean of 25.1."]}, "run_times": {"this_property": ["r²SCAN single point with band energies (14 atoms, 256 k-points, bands at 46 k-points): 13 s on 4 vCPUs (AMD EPYC).", "r²SCAN single point with band energies, 6 runs (14 atoms, 256 k-points): from 9 s (bands at 106 k-points) to 20 s (bands at 665 k-points) on 16 vCPUs (AMD EPYC), summing to 87 s.", "BoltzTraP2, band interpolation and Boltzmann transport, 4 runs (14 atoms, 5 bands): from 5 s (46 irreducible k-points) to 8 s (665 irreducible k-points) on 4 vCPUs (AMD EPYC), summing to 25 s.", "Together these used 26 vCPU-minutes."]}}